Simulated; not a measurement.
{"formula": "Sr2CaCu3O6", "space_group": "P4/mmm", "property": "Bader charges", "method": {"name": "r²SCAN+U (U = 3 eV on Cu), with Bader's analysis of the density", "program": "our DFT code", "known_error": "In our tests on over 100 crystals, our DFT code's and VASP's mean charges of an element differed by 0.01 e in the median, and by about 0.3 e at most, in perchlorates, where our DFT code's match a calculation with all the electrons."}, "notes": ["Sites are numbered by element in the order of the structure's list, and are given only where an element's atoms differ by 0.05 e or more.", "A Bader charge is not an oxidation state: in a salt it's usually smaller, and in an alloy it also counts how the atoms share the space.", "Our own script averages the atoms' charges, and gives any maximum of the density on a bond between two like atoms of a non-metal or metalloid to those atoms.", "Electrons between the atoms, as in an electride, count as an atom's unless the density has a maximum there.", "The remaining notes are on the crystal's structure and ground state.", "r²SCAN+U can choose the wrong magnetic order, or give one to a crystal that really has none."], "caution": "The crystal's structure or ground state is in some doubt; see the notes after the results.", "values": {"mean_charges_e": {"Sr": 1.6, "Ca": 1.58, "Cu": 0.92, "O": -1.26}, "charges_of_unlike_sites_e": {"Cu1": 0.42, "Cu2": 1.18, "O1": -1.32, "O2": -1.23}, "mean_basin_volumes_Å3": {"Sr": 17.2, "Ca": 10.9, "Cu": 13.8, "O": 12.9}}, "structure": {"cell": {"a": 3.754, "c": 11.663}, "sites": [["Sr", "2g", 0, 0, 0.2971], ["Ca", "1a", 0, 0, 0], ["Cu", "1d", 0.5, 0.5, 0.5], ["Cu", "2h", 0.5, 0.5, 0.1462], ["O", "2h", 0.5, 0.5, 0.3463], ["O", "4i", 0, 0.5, 0.134]], "relaxed_in": "r²SCAN+U (U = 3 eV on Cu)", "starting_structure": "a calculated one from the Alexandria database"}, "ground_state": {"method": "r²SCAN+U", "program": "our DFT code", "energy_above_hull_meV_per_atom": 90, "magnetic_order": "antiferromagnetic", "kind_of_order_is_decided_in_this_method": false}, "notes_on_the_results": {"notes": ["The remaining notes are on the crystal's structure and ground state.", "The magnetic order is undecided, since the lowest states are too close to rank with confidence.", "The crystal comes out as a metal with its U, which suits insulators: a U favours moments, and an order of charges or orbitals that would open a gap can be missed."]}, "run_times": {"this_property": ["Our DFT code, r²SCAN+U single point with Bader charges (24 atoms, 392 k-points, spin-polarised): 1.7 min on 16 vCPUs (AMD EPYC)."]}}